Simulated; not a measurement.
{"formula": "GaAlO3", "space_group": "R32", "property": "point defect", "of": {"defect": "O vacancy", "site": ["O", "9e", 0.7055, 0, 0.5]}, "method": {"name": "HSE06 supercell at one k-point, with the atoms relaxed from where r²SCAN left them after a search in PBEsol, and corrected for its size, with r²SCAN's changes of energy in a larger supercell of 190 atoms", "program": "VASP 6.6.1, with our DFT code for the band gap and the permittivities, and pydefect 0.10.1 for the correction", "known_error": "Seven anion vacancies' levels were 0.5 eV from measured ones on average; those tests had no larger supercell and no relaxation in the hybrid."}, "notes": ["An element's sites are numbered in the order in which the structure lists them.", "The remaining notes are on the crystal's structure and ground state.", "The gap in r²SCAN is typically 20 to 30% too narrow, by our tests."], "caution": "Some of these results are doubtful; see the notes after them.", "structure": {"cell": {"a": 4.876, "c": 13.212}, "sites": [["Ga", "6c", 0, 0, 0.1043], ["Al", "6c", 0, 0, 0.3971], ["O", "9d", 0.3165, 0, 0], ["O", "9e", 0.7055, 0, 0.5]], "relaxed_in": "r²SCAN", "starting_structure": "an ordered model of a disordered alloy, made by putting other elements into a structure from the Materials Project or the Crystallography Open Database and relaxing it with the learned potential PET-OMat"}, "values": {"host_band_gap_eV": 6.03, "stable_charges": [2, 0], "transition_levels": [{"charges": "+2/0", "above_valence_band_eV": 3.12, "below_conduction_band_eV": 2.91}]}, "ground_state": {"method": "r²SCAN", "program": "our DFT code", "energy_above_hull_meV_per_atom": 20, "magnetic_order": "none"}, "notes_on_the_results": {"notes": ["Charges from +2 to −2 were calculated, in a supercell of 80 atoms whose images lie 9.8 Å apart. There, at one mean-value k-point, away from Γ, VASP relaxed 17 defect structures with PBEsol, and then, with r²SCAN, the best at each charge that the defect held. A relaxation stops, often at its first step in the second functional, once it is predicted to gain under 4 meV more in the first or 8 meV in the second, and that gain is counted. One that runs out of steps may have up to 50 meV left. The size correction (after Kumagai and Oba) uses a static permittivity of 10.7 to 14.9 by axis. Each of two sites of O had its own search through the charges. The numbers here are for the site O2, on which the defect costs least in r²SCAN, to within 0.1 eV, in mid-gap.", "VASP then relaxed the perfect cell and five of the defect's structures in HSE06, on the same lattice. The perfect cell's atoms hardly moved. The valence-band top is the perfect cell's highest level, moved by r²SCAN's step from its k-point to the true top. The gap of 6.03 eV is HSE06's by our DFT code on r²SCAN's structure, plus the 0.01 eV by which relaxing widened it at the cell's k-point.", "With r²SCAN, VASP also relaxed the states that are stable or nearly so in a larger supercell, of 190 atoms whose images lie 13.0 Å apart, and corrected them likewise. That changed their energies by −0.02 eV at +2, −0.02 eV at +1, −0.03 eV at 0, −0.02 eV at −1 and −0.05 eV at −2. HSE06 wasn't run in that cell, and its energies at those charges are given the same changes.", "As the Fermi level rises through the gap, the defect's charge goes from +2 to 0. (+2/0) lies 3.12 eV above the valence-band top and 2.91 eV below the conduction-band bottom. It takes more than one electron at once (negative U), and there the charge +1 lies 0.16 eV higher. No negative state was found to be stable in the gap (though the crossing (0/−1) lies only 0.03 eV inside the conduction band).", "Counting from the valence-band top, the study from r²SCAN's energies, in HSE06's gap of 6.02 eV on r²SCAN's structure, has (+2/0) at 3.10 eV.", "At a charge of +2, its 2 nearest Ga (at first 1.91 Å away) move about 0.25 Å outwards, and its 2 nearest Al (at first 1.98 Å away) move about 0.2 Å outwards. At a charge of 0, its 2 nearest Ga (at first 1.91 Å away) move about 0.3 Å inwards, and its 2 nearest Al (at first 1.98 Å away) move about 0.15 Å outwards.", "The defect's own relaxation in HSE06 gained 0.01 eV at +2, 0.01 eV at +1, 0.00 eV at 0, 0.01 eV at −1 and 0.01 eV at −2.", "The following capture's numbers are only for information, and aren't settled, since one of its two states isn't counted as stable. At a charge of +1 the defect can capture an electron from the conduction-band bottom, which frees 3.07 eV. The atoms then move, by 4.3 amu^½ Å in mass-weighted distance, and give 1.67 eV to phonons, so the emission peaks at 1.40 eV. Of that relaxation, 0.43 eV is the correction for the cell's size, mostly for the ions' polarisation beyond it. The motion and its forces are only those within the cell. By the forces that set off that motion, the phonons' mean energy is 52 meV, and so the Huang–Rhys factor is 32. That makes the band 0.69 eV wide at half its height in the cold, and 0.79 eV at 300 K. The two states' parabolas cross 0.29 eV up, which is the classical barrier to capture without light. Any error in HSE06's gap passes into these energies. This capture is at the level (+1/0), 2.96 eV above the valence-band top and 3.07 eV below the conduction-band bottom. That isn't among the levels above, since the state at a charge of +1 misses being stable by 0.16 eV where it comes nearest. In that state, with one unpaired electron and 41% of the atoms' spin on two Ga, its 2 nearest Ga (at first 1.91 Å away) move about 0.05 Å outwards, and its 2 nearest Al (at first 1.98 Å away) move about 0.15 Å outwards.", "The levels on the other site are only for information, and are from r²SCAN's energies in the first supercell, counted from HSE06's valence-band top. On O1 it costs 0.24 eV more in mid-gap, and has (+2/+1) at 3.50 eV; (+1/0) at 3.82 eV.", "HSE06 often makes so wide a gap too narrow, by a few tenths of an eV or, in the widest, by over 2 eV, so levels may lie further from one edge or both than is given, and one just inside the true gap may be missed."]}, "run_times": {"this_property": ["Our DFT code, r²SCAN single point (10 atoms, 100 k-points): 5 s on 4 vCPUs (AMD EPYC).", "Our DFT code, HSE06 single point with band energies (10 atoms, 4×4×4 k-mesh, bands at 3 k-points): 18 s on 16 vCPUs (AMD EPYC).", "Our DFT code, r²SCAN single point with band energies (10 atoms, 6×6×6 k-mesh, bands at 4 k-points): 8 s on 4 vCPUs (AMD EPYC).", "Our DFT code, r²SCAN DFPT Γ-point phonons, permittivity and Born charges with their ground state (10 atoms, 100 k-points, further k-points of its own for the field's response): 11 s on 16 vCPUs (AMD EPYC).", "pydefect, finite-size charge corrections, 28 runs: 2 to 4 s each on 4 vCPUs, summing to 70 s.", "Its runs, timed or not, include those on the perfect crystal, and the semilocal search for the defect's structures."]}}